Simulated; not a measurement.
{"formula": "Cu2ZnSiTe4", "space_group": "I-42m", "property": "point defect", "of": {"defect": "Al on Zn's site"}, "method": {"name": "r²SCAN+rVV10 supercell at one k-point, searched from several starting structures in PBEsol, corrected for its size, and set against HSE06's band edges, with the energies of the states that are stable or nearly so from a larger supercell of 128 atoms", "program": "VASP 6.6.1, with our DFT code for the band edges and the permittivity, and pydefect 0.10.1 for the correction", "known_error": "Twenty donors' levels were 0.15 eV from measured ones on average, but the seven deeper than 0.1 eV were 0.4 off and the worst 1.4; formation energies were 0.5 eV off for Schottky and Frenkel pairs, nearly all in halides, and a like calculation of neutral oxygen vacancies was 0.8 eV off; those tests had no larger supercell."}, "notes": ["Charges from +1 to −1 were calculated, in a supercell of 48 atoms whose images lie 11.1 Å apart. There, at one mean-value k-point, away from Γ, VASP relaxed seven defect structures with PBEsol, and then, with r²SCAN+rVV10, the best at each charge that the defect held. A relaxation stops, often at its first step in the second functional, once it is predicted to gain under 4 meV more in the first or 8 meV in the second, and that gain is counted. One that runs out of steps may have up to 50 meV left. The size correction (after Kumagai and Oba) uses a static permittivity of 12.6 to 12.7 by axis.", "Only the nearest neighbours are listed, so longer bonds may be left out.", "The remaining notes are on the crystal's structure and ground state.", "r²SCAN+rVV10 puts Cu's and Ag's filled d levels too high, so such a compound's gap is typically 0.6 to 1.1 eV too narrow, and can close.", "With spin–orbit coupling a gap in r²SCAN+rVV10 is usually too narrow, so it needn't be nearer the real one than the gap without."], "caution": "Some of these results are doubtful; see the notes after them.", "values": {"host_band_gap_eV": 1.03, "stable_charges": [1, 0], "further_charges_may_be_stable": true, "transition_levels": [{"charges": "+1/0", "above_valence_band_eV": 1.01, "below_conduction_band_eV": 0.02, "kind": "shallow donor"}], "formation_energy_with_fermi_level_at_valence_band_top_eV": {"+1": 0.17, "0": 1.19}, "formation_energy_with_fermi_level_in_mid_gap_eV": 0.69, "growth_for_these_energies": {"favours_the_defect": "most", "chemical_potentials_from_elements_at_0_K_eV": {"Al": -1.2, "Zn": -0.92}, "in_equilibrium_with": ["the phases into which the crystal would decompose, in its place", "solid Cu₄Si from our own calculations", "solid Si₂Te₃ from our own calculations", "solid Cu₃SiTe₄ from Alexandria", "solid CuZn₂AlTe₄ from our own calculations"]}}, "structure": {"cell": {"a": 5.947, "c": 11.842}, "sites": [["Cu", "4d", 0, 0.5, 0.25], ["Zn", "2a", 0, 0, 0], ["Si", "2b", 0, 0, 0.5], ["Te", "8i", 0.2422, 0.2422, 0.3703]], "relaxed_in": "r²SCAN+rVV10", "starting_structure": "a calculated one from the Materials Project"}, "ground_state": {"method": "r²SCAN+rVV10", "program": "our DFT code", "energy_above_hull_meV_per_atom": 11, "magnetic_order": "none"}, "notes_on_the_results": {"notes": ["Aligned by the mean electrostatic potential, HSE06's valence-band top lies 0.42 eV below r²SCAN+rVV10's, and its conduction-band bottom 0.11 eV above r²SCAN+rVV10's, whose gap is 0.50 eV with the supercell's settings. These values leave out spin–orbit coupling, which narrows the ground state's gap by 0.17 eV. Unless it is said below, a deep level stays put while those edges move, so its depth changes by that edge's shift.", "With r²SCAN+rVV10, VASP also relaxed the states that are stable or nearly so in a larger supercell, of 128 atoms whose images lie 16.8 Å apart, and corrected them likewise. That changed their energies by +0.01 eV at +1. The results include those changes, while the structures and any other state's energy are the first cell's. Counting from the valence-band top, the first cell alone gave (+1/0) shallow, about 0.019 eV from the conduction-band bottom by a hydrogen-like model.", "The level (+1/0) is shallow: no deeper state of its electron was found by a search that began in PBEsol, and a hydrogen-like model with a calculated band mass of 0.22 free-electron masses binds it by roughly 0.019 eV.", "At a charge of +1, it has 4 Te at 2.68 Å, where Zn had 4 Te at 2.66 Å.", "These energies put the crystal 11 meV per atom above its competing phases of other formulas, which is within the functional's error, so it is taken as level with them, which narrows the chemical potentials' range or fixes them.", "At a charge of −1 the extra electrons spread widely from each of the search's usual starting structures that settled in PBEsol, whose conduction band lies too low. So three distorted starting structures were relaxed again at a k-point where that band lies 0.28 eV higher. None gave a settled structure with those electrons localised in the gap. A DX centre isn't ruled out."]}, "run_times": {"this_property": ["Our DFT code, r²SCAN single point, 2 runs (8 atoms): 11 s (200 k-points) and 14 s (75 k-points) on 4 vCPUs (Intel Xeon).", "Our DFT code, r²SCAN single point with band energies, 3 runs (8 atoms): from 9 s (5×5×5 k-mesh, bands at 4 k-points) to 24 s (147 k-points, bands at 70 k-points) on 4 vCPUs (Intel Xeon 6975P-C), summing to 44 s.", "Our DFT code, HSE06 single point with band energies (8 atoms, 75 k-points, bands at 3 k-points): 61 s on 16 vCPUs (AMD EPYC).", "Our DFT code, r²SCAN DFPT Γ-point phonons, permittivity and Born charges with their ground state (8 atoms, 200 k-points, further k-points of its own for the field's response): 5.5 min on 4 vCPUs (Intel Xeon Platinum 8488C).", "pydefect, finite-size charge corrections, 7 runs: 2 to 3 s each on 4 vCPUs (AMD EPYC), summing to 15 s.", "Its runs, timed or not, include those on the perfect crystal, and any on an element, but not those behind its hull of competing phases."]}}